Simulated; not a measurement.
{"formula": "HfTiP", "space_group": "Pnma", "property": "electric field gradients and quadrupole couplings", "method": {"name": "r²SCAN", "program": "dft", "known_error": "In our tests on 74 crystals, none a known magnet or with a U, 83 quadrupole couplings lay typically 10% from the measured ones, but small ones can be far off, and in four salts with nearly degenerate d orbitals Fe's Mössbauer splittings were mostly 1.6 to 3 times too large."}, "notes": ["The gradients are for atoms at rest. Vzz is the tensor's principal value of largest size. A coupling is the size of eQVzz/h, for the isotope's tabulated quadrupole moment Q (Stone, IAEA, INDC(NDS)-0833, 2021).", "Spin–orbit coupling is left out, which can move the gradients at and beside Hf. In our tests it moved some heavy elements' by next to nothing, and Bi's in Bi₂Se₃ by over half.", "The gradients are those of the magnetic state, whose order, uneven filling of the orbitals or slight distortion can give a site a gradient or an asymmetry that the structure's symmetry forbids. Where it makes a site's atoms differ, the largest is given. An NQR line leaves out the hyperfine field of that order, which would split it."], "caution": "Some of these results are doubtful; see the notes after them.", "values": {"sites": {"Hf": {"Vzz_1e21_V_per_m2": -3.55, "asymmetry": 0.94, "isotope": "177Hf", "quadrupole_coupling_size_MHz": 289, "highest_NQR_line_MHz": 56.0}, "Ti": {"Vzz_1e21_V_per_m2": -1.3, "asymmetry": 0.12, "Vzz_axis": "at 87° to its shortest bond (to P)", "isotope": "49Ti", "quadrupole_coupling_size_MHz": 7.78, "highest_NQR_line_MHz": 1.66}, "P": {"Vzz_1e21_V_per_m2": 2.53, "asymmetry": 0.11}}}, "structure": {"cell": {"a": 6.705, "b": 3.54, "c": 8.123}, "sites": [["Hf", "4c", 0.0379, 0.25, 0.168], ["Ti", "4c", 0.1346, 0.25, 0.5589], ["P", "4c", 0.2605, 0.25, 0.8596]], "relaxed_in": "r²SCAN", "starting_structure": "a calculated one from the Open Quantum Materials Database"}, "ground_state": {"method": "r²SCAN", "program": "dft", "energy_above_hull_meV_per_atom": 0, "magnetic_order": "ferromagnetic", "kind_of_order_is_decided_in_this_method": false}, "notes_on_the_results": {"notes": ["Among the atoms of Ti, Vzz lies along 2 different directions.", "At Hf and P, a coarser mesh of k-points may change the gradient by up to a quarter, or by 0.04 × 10²¹ V/m² where it is small.", "Where the asymmetry is near 1, Vzz's sign and axis say little.", "The remaining notes are on the crystal's structure and ground state.", "The magnetic order is undecided, since the lowest states are too close to rank with confidence. DFT often gives a metal weak moments that the real one lacks, so this one's may not be real."]}, "run_times": {"this_property": ["r²SCAN single point with electric field gradients, 2 runs (12 atoms, spin-polarised): 50 s (420 k-points) and 84 s (980 k-points) on 16 vCPUs (AMD EPYC)."]}}